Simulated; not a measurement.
{"formula": "TiMnRuSn", "space_group": "I-4m2", "property": "magnetic ordering temperature, exchange couplings and magnons", "method": {"name": "r²SCAN linear response, with a classical Monte Carlo", "program": "The DFT code and UppASD 6.0.2"}, "notes": ["The spins are turned slightly, with all the electrons free to relax, and the energy is mapped on E = −Σ J e·e over pairs of unit vectors, so a positive J favours parallel spins.", "The Curie–Weiss temperature is much rougher than an ordering temperature, and can have the wrong sign where couplings compete.", "A coupling's neighbours are the number of such pairs that an atom of its first site has, on average.", "With the same couplings, quantum spins S would have mean-field and Curie–Weiss temperatures (S + 1)/S times as large as these classical ones.", "The values leave out spin–orbit coupling.", "The remaining notes are on the crystal's structure and ground state.", "r²SCAN can choose the wrong magnetic order, or give one to a crystal that really has none."], "caution": "Some of these results are doubtful; see the notes after them.", "structure": {"cell": {"a": 4.564, "c": 6.072}, "sites": [["Ti", "2a", 0, 0, 0], ["Mn", "2c", 0, 0.5, 0.25], ["Ru", "2d", 0, 0.5, 0.75], ["Sn", "2b", 0, 0, 0.5]], "relaxed_in": "r²SCAN", "starting_structure": "a calculated one from the Open Quantum Materials Database"}, "values": {"neel_temperature_K": 407, "mean_field_temperature_K": 563, "curie_weiss_temperature_K": -855, "model_keeps_the_order": true, "magnon_bandwidth_meV": 91, "fastest_magnon_speed_km_per_s": 42, "mean_spins_with_what_they_induce_μB": {"Mn": 4.11}, "chief_couplings": [{"pair": "Mn–Mn", "distance_Å": 4.43, "neighbours": 8, "spins": "half opposed", "J_meV": -19.9}, {"pair": "Mn–Mn", "distance_Å": 4.56, "neighbours": 4, "spins": "opposed", "J_meV": -19.6}, {"pair": "Mn–Mn", "distance_Å": 6.07, "neighbours": 2, "spins": "opposed", "J_meV": -9.0}, {"pair": "Mn–Mn", "distance_Å": 6.45, "neighbours": 4, "spins": "parallel", "J_meV": 7.4}, {"pair": "Mn–Mn", "distance_Å": 7.6, "neighbours": 8, "spins": "parallel", "J_meV": 1.5}, {"pair": "Mn–Mn", "distance_Å": 7.83, "neighbours": 8, "spins": "parallel", "J_meV": -0.5}, {"pair": "Mn–Mn", "distance_Å": 7.83, "neighbours": 8, "spins": "opposed", "J_meV": 0.2}]}, "ground_state": {"method": "r²SCAN", "program": "dft", "energy_above_hull_meV_per_atom": 78, "magnetic_order": "antiferromagnetic"}, "notes_on_the_results": {"notes": ["In this calculation it is an insulator, with a gap of 0.21 eV. That is judged on a k-mesh, between whose points so narrow a gap may close.", "All of one atom's couplings add up to: Mn +139 meV. In such a sum each counts as positive where it favours this order. The model fades them out between 7 and 14 Å, and each sum is of the faded ones, though the chief couplings are given whole. Pairs that the crystal's symmetry relates have different couplings in this order, which no Heisenberg model on a rigid lattice would give. The couplings are therefore averaged, and then add up to: Mn +146 meV. In the model, parallel spins lie 183 meV per spin above this order, with the structure held.", "In the model this order is stable against every small turn, so no spiral, canting or other order lies lower. That is for the averaged couplings. With those that were calculated, a small turn lowers this order's energy. But the DFT code, with all the couplings that its k-mesh gives and none faded out, warned that the order is unstable. So it is doubtful that the order holds, though the model keeps it.", "Couplings that oppose this order cancel 36% of those that favour it. The Monte Carlo's figure is sensitive to errors in that share.", "The magnons are from linear spin-wave theory without anisotropy. The lowest branch's long waves travel at up to 15 km/s. Another branch, with little or no gap, reaches 42 km/s, by the same theory in our own scripts. The second is taken as the magnons' speed.", "The response is on a k-mesh of 125 points, with a smearing of 0.05 eV.", "For Cr, Mn, Fe and Ni, r²SCAN's couplings are usually too strong (judging by Alaei et al., arXiv:2504.15764). Classical spins order too low, which partly hides that in the temperature.", "The remaining notes are on the crystal's structure and ground state.", "The crystal's relaxation began in space group F-43m with 4 atoms in the primitive cell, and didn't keep that symmetry.", "Calculated moments can open a gap as narrow as this crystal's in one that is really a metal, as r²SCAN's do in TaSe₂, though a real gap may also be wider."]}, "run_times": {"this_property": ["r²SCAN single point (16 atoms, 75 k-points, spin-polarised, light settings): 23 s on 4 vCPUs (AMD EPYC).", "r²SCAN single point with exchange couplings (16 atoms, 5×5×5 k-mesh, spin-polarised): 7.7 min on 16 vCPUs (Intel Xeon).", "UppASD, classical Heisenberg Monte Carlo temperature scan with the model's ground state and spin waves (4 spins and 368 couplings per cell, supercells of some thousands of spins): 2.4 min on 2 vCPUs (AMD EPYC).", "Together these used 2.2 vCPU-hours."]}}